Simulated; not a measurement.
{"formula": "CaMn2O4", "space_group": "Pbcm", "property": "relaxed structure and ground state", "method": {"name": "vdW-DF-cx", "program": "VASP 6.6.1", "in_general": "The crystal is relaxed with density functional theory in VASP, a plane-wave PAW code, using vdW-DF-cx, a nonlocal van der Waals functional, with spin. DFT starts from a learned potential's guess (PET-MAD or PET-OMat) where that lies near the starting structure, and from the starting structure too where the guess goes far. A few collinear magnetic orders are tried wherever a moment survives, and the relaxation keeps the starting symmetry unless such an order lowers it. All this is at 0 K, for perfectly ordered crystals, without zero-point energy, spin–orbit coupling or a Hubbard U. VASP gives the energies, forces and stresses, and our own optimiser moves the atoms and the cell, with the stress corrected for the finite cutoff.", "caveats": ["This functional's exchange is a GGA's, which makes a magnetic insulator's gap far too narrow, or closes it. In our test rev-vdW-DF2 gave NiCl₂ 1.0 eV, where HSE06 gave 4.2."]}, "notes": ["This functional's exchange is a GGA's, which makes a magnetic insulator's gap far too narrow, or closes it. In our test rev-vdW-DF2 gave NiCl₂ 1.0 eV, where HSE06 gave 4.2."], "structure": {"cell": {"a": 3.156, "b": 9.842, "c": 9.638}, "sites": [["Ca", "4d", 0.1821, 0.1462, 0.25], ["Mn", "8e", 0.3023, 0.6146, 0.5678], ["O", "4c", 0.096, 0.25, 0], ["O", "4d", 0.3068, 0.8171, 0.25], ["O", "8e", 0.3041, 0.5274, 0.108]], "relaxed_in": "vdW-DF-cx", "starting_structure": "a measured one from the Crystallography Open Database", "before_relaxation": {"space_group": "Pbcm", "cell": {"a": 3.149, "b": 9.98, "c": 9.66}, "sites": [["Ca", "4d", 0.185, 0.15, 0.25], ["Mn", "8e", 0.292, 0.613, 0.567], ["O", "4c", 0.099, 0.25, 0], ["O", "4d", 0.31, 0.814, 0.25], ["O", "8e", 0.295, 0.5263, 0.1085]]}}, "values": {"volume_Å3_per_atom": 10.69, "density_g_per_cm3": 4.75, "formation_energy_eV_per_atom": -2.244, "band_gap_eV": 1.4, "least_direct_gap_eV": 1.4, "magnetic_order": "antiferromagnetic", "net_spin_moment_μB_per_formula_unit": 0.0, "largest_atomic_spin_moment_μB": 3.01}, "measured": ["Measured at 280 K: a = 3.149 Å, b = 9.980 Å and c = 9.660 Å (Zouari et al., Journal of Alloys and Compounds, 2003; COD 9012372). The relaxed volume is 1.4% smaller. In the measured cell, the relaxed fractional coordinates put every atom within 0.04 Å of its measured place."], "notes_on_the_results": {"notes": ["Relaxed CaMn₂O₄: space group Pbcm, 28 atoms in the primitive cell, 10.69 Å³ per atom, 4.75 g/cm³", "Neighbours: Ca has 8 O at 2.28 to 2.63 Å [1 more O at 3.26 Å]. Mn has 6 O (4 at 1.88 to 1.95 and 2 at 2.40 to 2.41 Å) [MnO₆ octahedron, uneven bonds, angles 81 to 94°]. O1 has 4 Mn (2 at 1.95 and 2 at 2.41 Å, the nearest two 99° apart) and 2 Ca at 2.63 Å. O2 has 2 Mn at 1.88 Å (138° apart) and 2 Ca at 2.28 and 2.33 Å. O3 has 3 Mn (1 at 1.90, 1 at 1.91 and 1 at 2.40 Å, the nearest two 99° apart) and 2 Ca at 2.37 and 2.42 Å. The shortest Mn–Mn distance is 2.89 Å, Ca–Mn 3.13 Å and Ca–Ca 3.16 Å.", "Formation energy: −2.244 eV per atom, from fcc Ca (space group Fm-3m), antiferromagnetic fcc Mn (space group Fm-3m, not its usual form) and O₂ molecules.", "Magnetism: antiferromagnetic, with no net moment. Spins are opposed in all of the Mn–Mn pairs at 2.89 Å and in all at 2.97 Å. The pairs that O bridges at over 140° are Mn–O–Mn at 4.33 Å (168°), all parallel. The moments within atomic spheres, whose radii are about 0.4 of each atom's shortest bond and so grow with it, are Mn ±3.01, O3 ±0.03 μB.", "This is the lowest state found from 25 collinear starts. On the structure relaxed from parallel spins, rougher runs with fewer k-points give the states these energies in meV per Mn, by the share of Mn–Mn pairs that are opposed: this order (all at 2.90 Å, all at 3.07 Å, all at 3.15 Å, none at 3.19 Å, all at 3.49 Å and none at 4.40 Å), −106; none at 2.90 Å, all at 3.07 Å, all at 3.15 Å, all at 3.19 Å, all at 3.49 Å and none at 4.40 Å, −84; all at 2.90 Å, all at 3.07 Å, all at 3.15 Å, none at 3.19 Å, none at 3.49 Å and none at 4.40 Å, −81; all at 2.90 Å, none at 3.07 Å, none at 3.15 Å, all at 3.19 Å, all at 3.49 Å and none at 4.40 Å, −79; all at 2.90 Å, none at 3.07 Å, all at 3.15 Å, none at 3.19 Å, all at 3.49 Å and all at 4.40 Å, −68; parallel, 0. With each relaxed and with the full k-points, this state lies 120 meV per Mn below parallel spins. The list leaves out further states, from −67 up.", "Band gap (vdW-DF-cx): 1.40 eV, direct. That is in the zone of the magnetic cell, which is twice as large as the crystal's primitive cell and folds its bands."]}, "run_times": {"this_calculation": ["The learned potential PET-OMat, first guess at the structure, which DFT may not use (28 atoms): 10 s on 4 vCPUs (AMD EPYC).", "VASP, vdW-DF-cx single point, 31 runs (spin-polarised): from 2.5 min (28 atoms, 32 k-points, light settings) to 24 min (56 atoms, 45 k-points) on 32 vCPUs, summing to 4.1 h.", "The learned potential PET-OMat, finite-difference Hessian to precondition DFT's relaxation, 4 runs: from 9 s to 12 s (both of those: 28 atoms) on 4 vCPUs (AMD EPYC), summing to 43 s.", "VASP, vdW-DF-cx relaxation, 4 runs (spin-polarised): from 14 min (28 atoms, 20 k-points, 5 steps) to 55 min (56 atoms, 12 k-points, 5 steps) on 32 vCPUs (AMD EPYC), summing to 1.7 h.", "VASP, vdW-DF-cx single point with band energies (56 atoms, 45 k-points, bands at 58 k-points, spin-polarised): 2.2 h on 32 vCPUs (AMD EPYC).", "Together these used 255 vCPU-hours."]}}